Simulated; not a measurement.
{"formula": "RbAlSe2", "space_group": "Fddd", "property": "refractive index and optical absorption", "method": {"name": "r²SCAN+rVV10 by independent particles, moved to HSE06's gap, without excitons, local fields, phonons or spin–orbit coupling", "program": "dft", "known_error": "In our tests on 54 crystals with direct gaps over 1.2 eV, it missed the refractive index measured below the gap by 3% on average, while Abbe numbers were about a quarter too high, and absorption near the edge was often only half the measured."}, "notes": ["The onsets share the error of HSE06's gap. In our tests on 150 semiconductors to which it gave 1 to 4 eV, HSE06 missed the measured gap by 0.3 eV on average, and was up to about 1 eV too narrow in ionic ones.", "The remaining notes are on the crystal's structure and ground state.", "The gap in r²SCAN+rVV10 is typically 20 to 30% too narrow, by our tests."], "structure": {"origin_choice": 2, "cell": {"a": 5.961, "b": 13.725, "c": 24.114}, "sites": [["Rb", "16g", 0.125, 0.125, 0.3049], ["Al", "8a", 0.125, 0.125, 0.125], ["Al", "8b", 0.125, 0.125, 0.625], ["Se", "32h", 0.1238, 0.2783, 0.4294]], "relaxed_in": "r²SCAN+rVV10", "starting_structure": "a calculated one from the Open Quantum Materials Database"}, "values": {"refractive_index_at_long_wavelengths": 2.03, "electronic_permittivity": 4.12, "refractive_index_at_589_nm": 2.1, "refractive_index_at_589_nm_by_polarisation": {"along a": 2.15, "along b": 2.08, "along c": 2.07}, "birefringence_at_long_wavelengths": 0.071, "birefringence_at_589_nm": 0.077, "abbe_number": 20, "onset_of_direct_absorption_at_1_per_μm_eV": 4.21, "onset_above_band_gap_eV": 0.64, "onset_of_direct_absorption_at_10_per_μm_eV": 4.63, "direct_absorption_at_589_nm_per_μm": 0, "efficiency_of_an_ideal_solar_cell_0.5_μm_thick_by_direct_absorption_percent": 0.0}, "ground_state": {"method": "r²SCAN+rVV10", "program": "dft", "energy_above_hull_meV_per_atom": 24, "magnetic_order": "none"}, "notes_on_the_results": {"notes": ["Every transition is moved up by 0.45 eV, which makes the least direct gap 3.58 eV, as in HSE06. That is also its band gap.", "The transition across r²SCAN+rVV10's least direct gap, at Γ, is weak: its Kane energy 2|p|²/m is 0.11 eV, as a mean over polarisations (0.32 along a, 0.00 along b and 0.00 along c). The first transition at that point whose mean Kane energy is 1 eV or more lies 0.56 eV higher.", "Direct absorption that is under 1 per μm, but can still matter in a thick piece, begins at the least direct gap of 3.58 eV.", "Some polarisation reaches 1 per μm at 4.14 eV, and at 4.50 eV all of them do, a spread of 0.37 eV. By axis, it is first reached at 4.50 eV along a, 4.25 eV along b and 4.14 eV along c.", "Up to 11 eV, the mean ε₂, smoothed by 0.1 eV, has a peak of 8.4 at 6.8 eV.", "The remaining notes are on the crystal's structure and ground state.", "The crystal lies 24 meV per atom above another structure of this formula, one from Alexandria in space group C2/c."]}, "run_times": {"this_property": ["HSE06 single point with band energies (16 atoms, 15 k-points, bands at 6 k-points): 24 s on 16 vCPUs (Intel Xeon).", "r²SCAN+rVV10 single point with independent-particle optics (16 atoms, 40 k-points, 174 bands, k·p interpolation between the k-points): 1.7 min on 4 vCPUs (AMD EPYC).", "r²SCAN+rVV10 single point with independent-particle optics (16 atoms, 40 k-points, 1 k-point for the optics, 36 empty bands): 85 s on 4 vCPUs (Intel Xeon).", "Together these used 19 vCPU-minutes."]}}